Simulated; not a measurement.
{"formula": "LaIn2Sb", "space_group": "P4/mmm", "property": "Bader charges", "method": {"name": "r²SCAN+rVV10, with Bader's analysis of the density", "program": "our DFT code", "known_error": "In our tests on over 100 crystals, our DFT code's and VASP's mean charges of an element differed by 0.01 e in the median, and by about 0.3 e at most, in perchlorates, where our DFT code's match a calculation with all the electrons."}, "notes": ["A Bader charge is not an oxidation state: in a salt it's usually smaller, and in an alloy it also counts how the atoms share the space.", "Our own script averages the atoms' charges, and gives any maximum of the density on a bond between two like atoms of a non-metal or metalloid to those atoms.", "Electrons between the atoms, as in an electride, count as an atom's unless the density has a maximum there.", "The values leave out spin–orbit coupling."], "values": {"mean_charges_e": {"La": 1.33, "In": -0.2, "Sb": -0.94}, "mean_basin_volumes_Å3": {"La": 23.1, "In": 26.4, "Sb": 32.8}}, "structure": {"cell": {"a": 4.688, "c": 4.95}, "sites": [["La", "1a", 0, 0, 0], ["In", "2e", 0, 0.5, 0.5], ["Sb", "1c", 0.5, 0.5, 0]], "relaxed_in": "r²SCAN+rVV10", "starting_structure": "a calculated one from the Alexandria database"}, "ground_state": {"method": "r²SCAN+rVV10", "program": "our DFT code", "energy_above_hull_meV_per_atom": 70, "magnetic_order": "none"}, "run_times": {"this_property": ["Our DFT code, r²SCAN+rVV10 single point with Bader charges (4 atoms, 1,936 k-points): 24 s on 4 vCPUs (AMD EPYC)."]}}